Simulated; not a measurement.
{"formula": "TbTaO4", "space_group": "C2/c", "property": "elastic stiffness", "method": {"name": "r²SCAN, from the stresses under strains of about 1% with the atoms relaxed, at 0 K", "program": "our DFT code", "known_error": "In our tests of r²SCAN on semiconductors and insulators without moments, the bulk modulus was typically 6% from the measured one (167 crystals), and the shear modulus 4%, mostly too high (57)."}, "notes": ["The constants are the independent ones, in Voigt's notation, with x along a and y in the plane of a and b.", "The first three moduli are a polycrystal's, as Hill's means of Reuss's and Voigt's bounds, and they give the sound speeds and the Debye temperature. The hydrostatic bulk modulus is a single crystal's, in the limit of zero pressure. The minimum conductivity is Cahill's estimate of what vibrations alone would carry in the same solid fully disordered, at high temperature, and isn't the crystal's.", "An elastically stable crystal can still have unstable vibrations.", "With 4f held in the core, any softening from those electrons' order or their response to a strain is left out. In our tests on 19 such crystals of trivalent lanthanides, eight of them elements, the bulk modulus was typically 4% from the measured one.", "The values leave out spin–orbit coupling.", "The remaining notes are on the crystal's structure and ground state.", "Tb is calculated as trivalent, with its 4f electrons held in the core, so their moment and levels are left out. Its PAW file is pslibrary's, regenerated with an added f projector that was set by agreement with VASP.", "Tb's filled 4f level can really lie above the anions' bands, and narrow the gap greatly.", "The gap in r²SCAN is usually too narrow, unless a real 4f level lies inside it.", "The ground state's values with spin–orbit coupling are our DFT code's without it, plus the changes that VASP finds in r²SCAN, since our DFT code can't add it with our PAW files that hold 4f electrons in the core."], "values": {"bulk_modulus_GPa": 166, "shear_modulus_GPa": 77.6, "young_modulus_GPa": 202, "poisson_ratio": 0.3, "elastically_stable": true, "elastic_constants_GPa": {"C11": 291, "C12": 85.5, "C13": 151, "C22": 247, "C23": 104, "C33": 301, "C44": 69.9, "C55": 94.1, "C66": 68.0, "C15": 14.0, "C25": -5.0, "C35": -24.3, "C46": -5.6}, "density_g_per_cm3": 9.04, "hydrostatic_bulk_modulus_GPa": 164, "bulk_modulus_bounds_GPa": [164, 169], "shear_modulus_bounds_GPa": [75.6, 79.6], "universal_anisotropy_index": 0.29, "bulk_over_shear_modulus": 2.14, "young_moduli_along_x_y_z_GPa": [203, 206, 197], "linear_compressibilities_along_x_y_z_per_TPa": [1.85, 2.8, 1.45], "longitudinal_sound_speed_km_per_s": 5.46, "transverse_sound_speed_km_per_s": 2.93, "mean_sound_speed_km_per_s": 3.27, "debye_temperature_K": 421, "minimum_lattice_thermal_conductivity_W_per_m_K": 1.2}, "structure": {"cell": {"a": 7.01, "b": 10.995, "c": 5.07, "beta": 130.61}, "sites": [["Tb", "4e", 0, 0.1313, 0.25], ["Ta", "4e", 0, 0.6017, 0.25], ["O", "8f", 0.1564, 0.2905, 0.6602], ["O", "8f", 0.2421, 0.4686, 0.21]], "relaxed_in": "r²SCAN", "starting_structure": "a calculated one from the Materials Project"}, "ground_state": {"method": "r²SCAN", "program": "our DFT code", "energy_above_hull_meV_per_atom": 0, "magnetic_order_without_4f_moments": "none"}, "run_times": {"this_property": ["Our DFT code, r²SCAN relaxation in a fixed cell for the elastic constants, 9 runs (12 atoms, 128 k-points): from 14 s (2 steps) to 64 s (5 steps) on 4 vCPUs, summing to 3.8 min."]}}